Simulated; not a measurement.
{"property": "migration barrier of a dopant or an impurity", "host": "ZnO", "host_structure": "wurtzite", "guest": "Mo", "defect": "interstitial Mo", "charge": 3, "unpaired_electrons": 3, "choice_of_charge": "A rough first look in r²SCAN tried the charges +6, +5, +4, +3 and +2. This one was taken as the lowest of those over part of the gap. It needn't be the stable one at a given Fermi level.", "definition": "The highest point of the lowest path that was found on which the guest can travel without end in at least one direction, counted from the defect's lowest form (a form is a relaxed local minimum), at a fixed charge and spin. As for diffusion in equilibrium, the path needn't pass through that form, though a guest that starts there has to get out of it first. The guest may take a host atom's site while that atom stays beside it (within 3.3 Å for the lowest form, unless the path has a lower one, and about 4.7 Å on the way, or 0.3 Å more in the larger cell). It leaves out the energy to form the defect, and any trapping at others.", "method": "Plane-wave PAW DFT in our DFT code, on the host's r²SCAN lattice, with the supercell fixed and all atoms free. Forms were relaxed from many starts and joined by climbing-image elastic bands, in r²SCAN at 420 eV, in 96 sites with one mean-value k-point. The search then went on from its low forms and hops in 300 sites with one mean-value k-point. In all it took 274 relaxations and 252 bands in r²SCAN. r²SCAN's barrier is from single points on the deciding structures, at 520 eV with 2×2×2 k-points. HSE06's adds to each of those the change from r²SCAN to HSE06 in the 96-site cell, where both relaxed the forms and the bands. HSE06 had no search of its own. The number of unpaired electrons was held, and a path on which it changes could be lower. A charged cell has a uniform background, and no correction, which would nearly cancel in a barrier. There is no zero-point, thermal, spin–orbit or added dispersion term.", "known_errors": "Against measured barriers of interstitials, r²SCAN missed 13 in covalent semiconductors, mostly silicon, by 0.11 eV on average (at worst 0.75 too low); 5 of H, Li and He in TiO₂, SnO₂ and In₂O₃ by 0.42 eV on average (at worst 1.15 too low); and 10 loosely measured ones, most in nitrides, by 0.43 eV on average (at worst 1.15 too low). HSE06 did about as well. None was of a halogen or in HfO₂, ZrO₂ or Al₂O₃, and a measured barrier can include trapping or be along a harder direction. The search can miss a lower form or path. A second one, with other random starts and twice the effort, moved 3 of 97 barriers by over 0.1 eV. VASP, on the same structures, came within 0.02 eV of 18 r²SCAN barriers of closed-shell defects in hosts with a gap, on average, and 0.11 at worst.", "doubts": ["Some of these results are doubtful; see the notes after them."], "migration_barrier_eV": {"r2SCAN": 0.97, "HSE06": 1.12}, "r2SCAN_barrier_is_for_travel": "within the (0 0 1) plane", "directions": {"about": "These are r²SCAN's as relaxed, and those by extent count from form A. Directions and planes are in the conventional cell, and stand for their equivalents, which together may span more dimensions than one path does. All but the lowest had a lighter search, and so are upper bounds.", "r2SCAN_barriers_by_extent_of_travel_eV": {"within the (0 0 1) plane": 0.97, "in all three dimensions": 1.3}}, "path": {"about": "Structures and energies here are r²SCAN's as relaxed, before the final single points, and energies count from form A. A letter stands for all of a form's copies by symmetry, and a hop may be taken either way. Up to five of the lowest forms are listed, with those on the path. Other atoms than those named may lie well off their sites.", "forms": {"A": {"r2SCAN_energy_eV": 0.0, "is": "Mo between the sites. Nearest to the guest are 6 O at 2.07 to 2.26 Å and 1 Zn at 2.56 Å."}, "B": {"r2SCAN_energy_eV": 0.03, "is": "Mo between the sites. Nearest to the guest are 6 O at 2.08 to 2.26 Å."}, "C": {"r2SCAN_energy_eV": 0.05, "is": "Mo between the sites. Nearest to the guest are 6 O at 2.05 to 2.28 Å and 2 Zn at 2.54 Å."}, "D": {"r2SCAN_energy_eV": 0.35, "is": "Mo on a site of Zn, with a displaced Zn atom 3.1 Å from it. Nearest to the guest are 4 O at 1.89 to 1.97 Å."}, "E": {"r2SCAN_energy_eV": 0.36, "is": "Mo 0.3 Å from a site of Zn, with a displaced Zn atom 2.9 Å from it. Nearest to the guest are 4 O at 1.89 to 1.98 Å."}}, "hops": [{"hop": 1, "between": ["A", "E"], "largest_moves": "Zn by 1.9 Å and Mo by 1.7 Å", "r2SCAN_energies_along_it_eV": [0.0, 0.25, 0.97, 0.68, 0.41, 0.4, 0.36], "is_the_highest": true, "its_moments_or_occupations_change_on_the_way": true}, {"hop": 2, "between": ["E", "E"], "largest_moves": "Zn by 0.9 Å, Zn by 0.8 Å and Zn by 0.8 Å", "r2SCAN_energies_along_it_eV": [0.36, 0.4, 0.4, 0.4, 0.36]}, {"hop": 3, "between": ["A", "A"], "largest_moves": "Zn by 0.7 Å and Zn by 0.7 Å", "r2SCAN_energies_along_it_eV": [0.0, 0.03, 0.04, 0.04, 0.0]}], "a_sequence_of_hops_that_repeats": [1, 2, 1, 3], "at_the_highest_saddle": "Nearest to the guest are 3 O at 1.92 to 2.00 Å."}, "r2SCAN_as_relaxed_by_sites_in_the_supercell_eV": {"96": 1.0, "300": 0.97, "96, for the larger cell's form and saddle": 1.01}, "structures": {"about": "The cells are the host's r²SCAN ones. The atoms are those within 4.5 Å of the guest, in Å from it, as r²SCAN relaxed them. The saddle needn't lie beside the lowest form.", "space_group": "P6_3mc (186)", "conventional_cell_ang": [[3.235, 0.0, 0.0], [-1.618, 2.802, 0.0], [0.0, 0.0, 5.211]], "supercell_ang": [[0.0, 0.0, -15.634], [8.088, -14.008, 0.0], [-8.088, -14.008, 0.0]], "lowest_form": ["Mo 0.00 0.00 0.00", "O 1.47 -0.75 1.25", "O -1.47 -0.76 1.25", "O 0.00 1.87 1.08", "O 0.00 -1.67 -1.39", "O -1.49 1.01 -1.37", "O 1.49 1.01 -1.37", "Zn 0.01 2.36 -0.98", "Zn -1.83 -0.93 -1.68", "Zn 1.83 -0.93 -1.69", "Zn 0.00 -1.92 2.06", "Zn -1.73 1.11 1.98", "Zn 1.73 1.11 1.99", "Zn 0.00 -3.63 -0.77", "O 0.00 -3.63 1.19", "Zn -3.23 1.99 -0.78", "Zn 3.23 1.99 -0.78", "O -3.23 1.99 1.18", "O 3.23 1.99 1.18", "Zn 3.19 -1.72 1.76", "Zn -3.19 -1.72 1.76", "Zn -1.62 1.17 -3.50", "Zn 1.63 1.16 -3.51", "Zn 0.00 -1.81 -3.69", "O -3.42 -1.85 -1.57", "O 3.42 -1.85 -1.57", "Zn 0.00 3.87 1.80", "O 1.67 -0.81 -3.86", "O -1.67 -0.81 -3.86", "O 0.00 -1.76 3.96", "O -1.61 1.07 3.89", "O 1.62 1.07 3.89", "O 0.00 4.10 -1.53"], "highest_saddle": ["Mo 0.00 0.00 0.00", "O -0.84 -0.45 1.67", "O 0.79 -1.38 -1.13", "O -0.86 1.45 -1.07", "O 2.19 -0.51 1.39", "Zn 2.61 -0.48 -0.57", "O 0.64 2.25 1.41", "Zn -2.05 0.13 -1.80", "Zn 0.90 2.56 -0.54", "Zn 0.79 -1.58 2.32", "O 2.32 1.37 -1.17", "Zn -0.97 1.53 2.32", "Zn 2.31 1.37 2.11", "Zn 0.70 -3.33 -0.52", "O -2.80 -1.53 -1.36", "Zn 0.64 -1.41 -3.17", "Zn -2.59 2.48 -0.41", "Zn -2.57 -1.46 2.11", "O 0.68 -3.30 1.45", "O -2.55 2.32 1.51", "O -1.07 -0.44 -3.60", "Zn -0.86 1.53 -3.70", "Zn 2.37 1.38 -3.17", "Zn -2.53 -3.31 -0.56", "O -3.94 1.26 -1.22", "O -2.52 -3.27 1.41", "Zn -4.32 -0.59 -0.46", "O 2.27 -0.49 -3.74", "O -4.15 -0.50 1.47", "O -0.91 -4.22 -1.18", "O 4.05 -1.48 -1.23", "O 0.69 -1.44 4.20"]}, "notes_on_the_results": {"doubts": ["In r²SCAN a form with the displaced host atom further from the guest, or the host further rearranged, lies up to 0.2 eV below the lowest compact form. It isn't the zero here, so the barrier may be too low by that much, or the defect may break up before it travels."]}, "warnings_in_any_run_including_those_set_aside": {"cutoff_below_recommended": "The cutoff of 420 eV is below the recommended 500 eV.", "changed_orbitals": "An atom's p, d or f electrons moved to other orbitals or atoms between two SCF runs.", "changed_spin": "The magnetic moment of an atom or the cell changed by 0.4 Bohr magnetons between two SCF runs.", "neb_end_point": "The last end point is at least 0.059 eV higher than another geometry on the same side of the energy maximum, so the barrier from this end point is underestimated.", "neb_electronic_states": "The barrier may be based on energies from two different electronic states.", "barrier_in_doubt": "The path is highest at an end point, so it has no barrier, to the accuracy of force_tolerance.", "gap_may_close": "At image 6 and image 7 and the last end point: The band gap may be spurious or overestimated because this calculation uses exact exchange with too few k-points."}, "run_times": ["a first look at one charge, with several r²SCAN relaxations side by side, in our DFT code (97 atoms): 1,207 s on 16 vCPUs (AMD EPYC).", "a stretch of the search, which is many r²SCAN relaxations and elastic bands, in our DFT code, 18 runs (97 atoms): 639 to 8,596 s each on 16 vCPUs (AMD EPYC).", "r²SCAN single point, in our DFT code, 6 runs (97 atoms): 19 to 73 s each on 16 vCPUs (AMD EPYC).", "a stretch of the search, which is many r²SCAN relaxations and elastic bands, in our DFT code, 5 runs (301 atoms): 6,048 to 7,080 s each on 32 vCPUs (AMD EPYC).", "r²SCAN single point, at the higher cutoff and on the finer mesh, in our DFT code, 4 runs (301 atoms): 877 to 1,014 s each on 16 vCPUs (AMD EPYC).", "relaxations in r²SCAN and then in HSE06, in our DFT code, 3 runs (97 atoms): 170 to 274 s each on 16 vCPUs (AMD EPYC).", "elastic bands in r²SCAN and then in HSE06, with their ends' relaxations, in our DFT code (97 atoms): 1,900 s on 16 vCPUs (AMD EPYC).", "HSE06 single point, in our DFT code (97 atoms): 174 s on 16 vCPUs (AMD EPYC)."]}